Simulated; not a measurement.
{"formula": "Rb2CaMnF6", "space_group": "Fm-3m", "property": "orbital make-up of the electronic states", "method": {"name": "r²SCAN+U (U = 1.7 eV on Mn), with Löwdin's projections of the states", "program": "our DFT code", "known_error": "In our tests on eleven compounds of Cr to Ni, VASP's U, which acts on other orbitals than our DFT code's, gave the d states 1 to 9 points more of the valence edge, in one made the lowest empty state another band's, and moved the d states' centre up by up to 0.4 eV and the anion's p down by up to 0.6 in the five where those were compared, while another choice of orbitals often changes a share by 10 to 60% of itself."}, "notes": ["Our DFT code projects the states on free atoms' orbitals, made orthogonal by Löwdin's method, and our own script averages over energy, so counts and shares are approximate.", "A shell's centre is the mean energy of the middle 80% of its filled states, over all its element's atoms, and its marks are the means around their 10% and 90% points. Its count includes its share of the bonds, so a formally empty shell has one too.", "What a shell has below the lowest energy that is counted, as in the 2s bands of N, O and F, is left out, so its count can be short.", "Energies are from the valence-band top, and states are counted down to −12 eV, or −17 for Rb 4p. A shell may have gaps between its marks, so its centre is a mean and needn't be a level. Weight in a distant band can pull a mark far out, and the centre too.", "The U lowers the filled states of the shell that it acts on and raises the empty ones, so these figures depend on its size.", "The shares of the highest filled and the lowest empty state are means over any states that are degenerate with them. Those within 0.3 eV can differ, since a flatter band nearby can outweigh that state.", "The empty d shell of Ca is projected on for the shares, and not for the counts.", "The d shell of Ca is wide enough to take in part of the neighbours' states, so its weight in the filled states can be too high.", "These states are calculated without spin–orbit coupling, which would split Rb 4p.", "The remaining notes are on the crystal's structure and ground state.", "In our tests on five chlorides and bromides, the gap in r²SCAN with a U was up to 1.5 eV too narrow. We have tested no fluoride, whose gap may be several eV too narrow.", "r²SCAN+U can choose the wrong magnetic order, or give one to a crystal that really has none."], "caution": "Some of these results are doubtful; see the notes after them.", "values": {"filled_shells": {"Rb 4p": {"electrons_per_atom": 6.0, "centre_eV": -9.95, "lower_mark_eV": -10.1, "upper_mark_eV": -9.8}, "Mn 3d": {"electrons_per_atom": 5.1, "centre_eV": -1.67, "lower_mark_eV": -4.9, "upper_mark_eV": -0.1}, "F 2p": {"electrons_per_atom": 5.8, "centre_eV": -3.99, "lower_mark_eV": -5.0, "upper_mark_eV": -3.2}}, "shares_within_0.3_eV_of_the_valence_band_top_percent": {"Mn 3d": 71, "F 2p": 26, "Ca 3d": 1, "the rest": 3}, "shares_within_0.3_eV_of_the_conduction_band_bottom_percent": {"F 2p": 2, "the rest": 98}, "shares_of_the_highest_filled_state_percent": {"Mn 3d": 69, "F 2p": 29, "the rest": 2}, "shares_of_the_lowest_empty_state_percent": {"F 2p": 1, "the rest": 99}, "other_spins_edge_below_the_valence_band_top_eV": 3.1, "other_spins_edge_above_the_conduction_band_bottom_eV": 0.3, "top_and_bottom_have_opposite_spins": false}, "structure": {"cell": {"a": 8.684}, "sites": [["Rb", "8c", 0.25, 0.25, 0.25], ["Ca", "4a", 0, 0, 0], ["Mn", "4b", 0.5, 0.5, 0.5], ["F", "24e", 0.2564, 0, 0]], "relaxed_in": "r²SCAN+U (U = 1.7 eV on Mn)", "starting_structure": "a calculated one from the Alexandria database"}, "ground_state": {"method": "r²SCAN+U", "program": "our DFT code", "energy_above_hull_meV_per_atom": 0, "magnetic_order": "ferromagnetic", "kind_of_order_is_decided_in_this_method": false}, "notes_on_the_results": {"notes": ["The highest energy at which Rb 4p holds most of the states is −9.77 eV, and the next band begins 4.00 eV above that.", "The rest of the states lies in shells that aren't named, such as most elements' outer s, or in no orbital, as between the atoms. At the conduction-band bottom it is so large that the named shells are a poor description. Most metals' empty p shells aren't projected on, so their neighbours' counts and shares take in part of that weight.", "The remaining notes are on the crystal's structure and ground state.", "The magnetic order is undecided, since the lowest states are too close to rank with confidence.", "The gap depends on the order: in r²SCAN+U and on the same k-points, another state, with opposed spins and no net moment, has a gap that is 0.22 eV wider."]}, "run_times": {"this_property": ["Our DFT code, r²SCAN+U single point with density of states, 2 runs (10 atoms, 5×5×5 k-mesh, 11×11×11 k-mesh for the density of states, spin-polarised): 9 to 14 s each on 16 vCPUs (AMD EPYC).", "Of these, the runs added for the analysis of the shells (methods run: r²SCAN+U) used 3.7 vCPU-minutes.", "Of these, the runs added for the analysis of the band edges (methods run: r²SCAN+U) used 2.4 vCPU-minutes.", "A calculation may also rest on runs that weren't added for it."]}}